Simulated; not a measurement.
{"formula": "AgBi2RuO6", "space_group": "R3", "property": "Mössbauer parameters", "of": {"nucleus": "99Ru"}, "method": {"name": "r²SCAN", "program": "dft", "known_error": "In our tests its isomer shifts missed 11 measured ones by 0.06 mm/s on average, of a range of 1.9."}, "notes": ["The parameters are for atoms at rest. Velocities are for the γ ray of 89.4 keV. The coupling is eQVzz, for the excited level's tabulated quadrupole moment Q of +231 mb (Stone, IAEA, INDC(NDS)-0833, 2021).", "The hyperfine field rests on the calculated magnetic order, leaves out its orbital and dipolar parts, which can be as large, and isn't given as a value. In our tests on two oxides, with parallel spins, it was 0.9 and 2.9 times the measured one.", "The isomer shift is against Ru metal, from the density at the nucleus by a straight line that is fitted to the measured shifts of 11 sites. Four of those are complex ions, which we calculated in salts of our own choice. We haven't compared this nucleus's calculated couplings with measured ones.", "Spin–orbit coupling is left out, which can move the gradients at and beside Bi. In our tests it moved some heavy elements' by next to nothing, and Bi's in Bi₂Se₃ by over half.", "The gradients are those of the magnetic state, whose order, uneven filling of the orbitals or slight distortion can give a site a gradient or an asymmetry that the structure's symmetry forbids.", "The gradient at Ru depends on how its open d shell is filled, which spin–orbit coupling, left out here, can change. In our tests on four salts of Fe with nearly degenerate d orbitals, the splittings were mostly 1.6 to 3 times too large.", "The remaining notes are on the crystal's structure and ground state.", "With spin–orbit coupling a gap in r²SCAN is usually too narrow, so it needn't be nearer the real one than the gap without.", "The magnetic orders were compared without spin–orbit coupling, which is strong on Ru, and can change which is lowest.", "r²SCAN can choose the wrong magnetic order, or give one to a crystal that really has none."], "caution": "The crystal's structure or ground state is in some doubt; see the notes after the results.", "structure": {"cell": {"a": 5.834, "c": 14.26}, "sites": [["Ag", "3a", 0, 0, 0], ["Bi", "3a", 0, 0, 0.2371], ["Bi", "3a", 0, 0, 0.7505], ["Ru", "3a", 0, 0, 0.5366], ["O", "9b", 0.0736, 0.3526, 0.1357], ["O", "9b", 0.0718, 0.6602, 0.2946]], "relaxed_in": "r²SCAN", "starting_structure": "a calculated one from the Alexandria database"}, "values": {"sites": {"Ru": {"isomer_shift_mm_per_s": -0.04, "quadrupole_coupling_mm_per_s": 0.14, "Vzz_1e21_V_per_m2": 1.86, "asymmetry": 0.15, "Vzz_axis": "at 70° to its shortest bond (to O)", "contact_hyperfine_field_T": null}}}, "ground_state": {"method": "r²SCAN", "program": "dft", "energy_above_hull_meV_per_atom": 47, "magnetic_order": "antiferromagnetic"}, "notes_on_the_results": {"notes": ["At Ru the calculation gives a contact hyperfine field of size 42.6 T.", "By Löwdin's projections, Ru's d orbitals hold 6.04 electrons, and dxy + dx²−y² − (dxz + dyz)/2 − dz² is 0.00, with z along the axis of Vzz. These counts move charge from anions to cations, so they compare only between sites with like neighbours, and to about 0.03 electron. A positive imbalance makes Vzz more positive, but uneven p orbitals, which aren't counted, often outweigh it.", "The remaining notes are on the crystal's structure and ground state.", "A non-collinear magnetic order, of which none was calculated, is likely to be lower.", "In its magnetic order, a distortion strains the crystal by up to 1.7% and shifts atoms by up to 0.06 Å, which is averaged out in the structure that is given.", "Without a U, the gap in r²SCAN of a compound with moments on an open d shell can be several times too narrow."]}, "run_times": {"this_property": ["r²SCAN single point with electric field gradients (20 atoms, 150 k-points, spin-polarised): 1.7 min on 16 vCPUs (AMD EPYC).", "r²SCAN single point (20 atoms, 150 k-points, spin-polarised): 2.1 min on 16 vCPUs (AMD EPYC).", "Together these used 61 vCPU-minutes."]}}